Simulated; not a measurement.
{"material": "Cd on BAs(001)", "family": "semiconductors under one contact", "design": {"semiconductor": "BAs", "face": "(001)", "contact": "Cd"}, "name": "Cd on BAs(001)", "semiconductor": "BAs", "semiconductor_face": "(001)", "contact": "Cd", "contact_structure": "hcp", "contact_space_group": "P6_3/mmc", "spin": "none, so any magnetic order is left out", "terminating_element": null, "segregated_element": null, "method": "Periodic cells of alternating semiconductor and contact, each with two interfaces and its own orientation of the contact, which takes the strain. The learned potential PET-MAD chose each cell's endings and arrangement. Our DFT code then relaxed all but the semiconductor's middle in r²SCAN (PAW, 480 eV). A barrier joins r²SCAN's Fermi level to the bulk's HSE06 band edges through the electrostatic potential in that middle, with spin–orbit coupling in the valence edge. It and the interface energy are means of the cell's two interfaces. The interface energy is against the bulk semiconductor and the strained contact, whose strain energy is the learned potential's, at the chemical potentials given, which are in the middle of any range that is left free, and against the pure element for any added atoms. That with no reservoir has each cell at the potentials that favour it least, of those that the two crystals allow. A relaxation has settled once its forces are under 0.12 eV/Å and the next step promises under 0.03 eV, or once they are under 0.35 eV/Å and two steps have gained under 0.03 eV.", "check_against_measurements": {"summary": "The calculated electron barriers were compared with 84 published values, for cleanly laid metals and a few silicides on 16 semiconductors, and their difference between two semiconductors under one contact was 0.42 eV off (root mean square), or 0.38 eV without two partly finished cases. Diamond, SiC, GaN and ZnO were then set aside, as their barriers had been 0.6 to 1.2 eV off in separate checks of changing the contact, and on the other eleven it was 0.30 eV off, against 0.58 eV for predicting none, with barriers that were 0.16 eV too low on average, and nearly 0.4 eV on ZnS, ZnTe and CdTe. The difference between two contacts on one III–V crystal was worse than predicting none, and so was that between two nitrides or other such compounds on Si or Ge. On Ge, counting a later comparison, six of the seven contacts that were calculated under 0.35 eV measure 0.49 to 0.60. The ordered alloys, InAs, GaSb, AlSb, AlP, BP, BAs, BeTe, CdSe, the polar faces of CdS, compound contacts on any of these but Si and Ge, hole barriers, interface energies and the effect of changing the face are unchecked.", "properties": {"electron barrier": {"bar": "missed, with an error in a change of 0.42 eV, against a bar of 0.40 and 1.50 for predicting no change, once two partly finished cases are counted", "least_change_taken_as_resolved": "0.45 eV"}}, "failed": {"a barrier's change between two contacts on one III–V crystal": "an error in a change of 0.22 eV, against a bar of 0.40 and 0.17 for predicting no change", "a barrier's change between two nitrides or other such compounds on Si or Ge": "an error in a change of 0.36 eV, against a bar of 0.40 and 0.26 for predicting no change"}}, "notes": ["arsenic's chemical potential is against its layers as r²SCAN relaxed them, which lie much further apart than in grey arsenic", "every interface is clean and at 0 K; the search lets the outer 3 to 4 Å of each crystal mix, which for a reactive metal can take up most or all of the contact, as that may be only 11 Å thick", "the search is short and can miss the lowest arrangement, and the barriers have no image lowering or band bending", "the k-mesh is shifted to leave out the zone's centre, so states at a band's very edge aren't sampled; a negative barrier means that the Fermi level lies in the band, and its size is rough", "VASP supplied the band edges' small steps from the k-mesh to the true extrema, and the spin–orbit shift"], "caution": "Some of these results are doubtful; see the notes after them.", "electron_barrier_eV": 1.62, "hole_barrier_eV": 0.15, "hse06_band_gap_eV": 1.76, "interface_energy_J_per_m2": 0.24, "interface_energy_with_no_reservoir_J_per_m2": 0.34, "values_are": "means over the cells", "cells_without_a_result": 0, "barrier_standard_error_eV": 0.14, "barrier_standard_error_is": "from the difference between a cell's two interfaces", "chemical_potentials_against_the_elements_eV": {"B": -0.1, "As": -0.1, "Cd": 0.0}, "cells": [{"contact_face": "(0001)", "contact_strains_percent": [-3.1, -6.8], "area_angstrom2": 68.7, "formula": "As62B54Cd57", "electron_barrier_eV": 1.62, "hole_barrier_eV": 0.15, "interface_energy_J_per_m2": 0.24, "rough_electron_barriers_at_the_semiconductors_upper_and_lower_faces_from_the_field_in_its_middle_eV": [1.76, 1.48], "k_mesh": [4, 4, 1], "largest_force_eV_per_angstrom": 0.038, "relaxation_settled": true, "thickest_mixed_layer_angstrom": 4.0, "contact_atoms": 57, "contact_atoms_over_3.6_angstrom_from_the_semiconductors": 37, "structure_from_the_learned_potential": {"lattice_angstrom": [[3.384, 6.769, 0.0], [-6.769, 6.769, 0.0], [-2.845, 2.627, 43.908]], "species": ["As", "Cd", "Cd", "Cd", "Cd", "Cd", "Cd", "Cd", "Cd", "Cd", "Cd", "Cd", "Cd", "Cd", "Cd", "Cd", "Cd", "Cd", "As", "As", "As", "As", "As", "As", "B", "B", "B", "B", "B", "B", "As", "As", "As", "As", "As", "As", "B", "B", "B", "B", "B", "B", "As", "As", "As", "As", "As", "As", "B", "B", "B", "B", "B", "B", "As", "As", "As", "As", "As", "As", "B", "B", "B", "B", "B", "B", "As", "As", "As", "As", "As", "As", "B", "B", "B", "B", "B", "B", "As", "As", "As", "As", "As", "As", "B", "B", "B", "B", "B", "B", "As", "As", "As", "As", "As", "As", "B", "B", "B", "B", "B", "B", "As", "As", "As", "As", "As", "As", "B", "B", "B", "B", "B", "B", "As", "As", "As", "As", "As", "As", "B", "B", "B", "B", "B", "B", "As", "As", "As", "As", "As", "As", "Cd", "Cd", "Cd", "Cd", "Cd", "As", "Cd", "Cd", "Cd", "Cd", "Cd", "Cd", "Cd", "Cd", "Cd", "Cd", "Cd", "Cd", "Cd", "Cd", "Cd", "Cd", "Cd", "Cd", "Cd", "Cd", "Cd", "Cd", "Cd", "Cd", "Cd", "Cd", "Cd", "Cd", "Cd", "Cd", "Cd", "Cd", "Cd", "Cd", "Cd"], "cartesian_positions_angstrom": [[0.584, 4.988, -17.833], [-4.997, 6.544, -17.57], [-4.667, 9.447, -17.838], [-1.786, 10.31, -17.433], [-1.646, 3.446, -17.505], [2.23, 7.318, -18.231], [-1.417, 6.781, -17.199], [-3.911, 11.91, -16.065], [-3.352, 5.01, -15.519], [-0.077, 1.485, -15.583], [-3.413, 8.23, -15.522], [0.185, 8.674, -15.431], [1.654, 3.36, -14.023], [-1.213, 3.723, -13.966], [-1.408, 6.613, -13.998], [1.482, 6.369, -13.887], [-5.219, 6.463, -13.848], [-2.002, 10.288, -13.969], [-1.682, 2.957, -11.37], [1.703, 7.195, -11.337], [-5.072, 9.724, -11.337], [-1.687, 7.21, -11.357], [-5.082, 7.208, -11.307], [-1.699, 9.73, -11.341], [0.002, 6.873, -10.177], [-0.006, 3.286, -10.175], [0.008, 10.06, -10.191], [-0.003, 0.099, -10.154], [-3.376, 6.867, -10.174], [-3.382, 10.055, -10.165], [0.001, 5.079, -9.088], [-3.377, 5.076, -9.09], [-3.385, 11.845, -9.077], [-0.002, 1.699, -8.857], [0.003, 8.468, -8.871], [-3.381, 8.461, -8.86], [-1.69, 5.078, -7.849], [-1.688, 11.845, -7.85], [1.69, 5.079, -7.847], [1.69, 8.466, -7.703], [-1.688, 8.464, -7.707], [-5.076, 8.461, -7.702], [-1.692, 3.415, -6.578], [-1.69, 10.181, -6.58], [-1.69, 6.745, -6.581], [1.693, 3.414, -6.58], [1.691, 6.745, -6.58], [-5.074, 6.741, -6.58], [-6.768, 6.75, -5.384], [0.001, 3.405, -5.382], [-0.0, 6.751, -5.383], [-3.384, 3.405, -5.382], [-3.383, 6.751, -5.382], [-3.384, 10.174, -5.384], [0.0, 1.693, -4.198], [0.0, 5.079, -4.176], [0.0, 8.462, -4.198], [-3.383, 5.078, -4.176], [-3.384, 8.464, -4.199], [-3.384, 11.846, -4.176], [-5.077, 5.077, -2.992], [-5.077, 8.461, -2.992], [1.692, 5.077, -2.992], [-1.692, 1.692, -2.992], [-1.692, 5.077, -2.992], [-1.692, 8.461, -2.992], [-5.077, 6.769, -1.795], [-5.077, 10.154, -1.795], [1.692, 6.769, -1.795], [-1.692, 3.384, -1.795], [-1.692, 6.769, -1.795], [-1.692, 10.154, -1.795], [-3.384, 3.384, -0.598], [-3.384, 6.769, -0.598], [-3.384, 10.154, -0.598], [-6.769, 6.769, -0.598], [0.0, 3.384, -0.598], [0.0, 6.769, -0.598], [-3.384, 5.077, 0.598], [-3.384, 8.461, 0.598], [-3.384, 11.846, 0.598], [0.0, 1.692, 0.598], [0.0, 5.077, 0.598], [0.0, 8.461, 0.598], [-1.692, 1.692, 1.795], [-1.692, 5.077, 1.795], [-1.692, 8.461, 1.795], [-5.077, 5.077, 1.795], [-5.077, 8.461, 1.795], [1.692, 5.077, 1.795], [-1.692, 3.384, 2.992], [-1.692, 6.769, 2.992], [-1.692, 10.154, 2.992], [-5.077, 6.769, 2.992], [-5.077, 10.154, 2.992], [1.692, 6.769, 2.992], [-6.762, 6.756, 4.192], [0.0, 3.371, 4.184], [-0.001, 6.767, 4.178], [-3.387, 3.393, 4.184], [-3.392, 6.781, 4.192], [-3.385, 10.152, 4.188], [0.015, 1.675, 5.389], [0.005, 5.07, 5.367], [-0.008, 8.464, 5.367], [-3.4, 5.092, 5.387], [-3.393, 8.476, 5.402], [-3.375, 11.829, 5.4], [1.689, 8.425, 6.54], [-1.694, 5.112, 6.542], [1.688, 5.025, 6.569], [-1.69, 8.506, 6.575], [-5.078, 8.45, 6.632], [-5.075, 5.078, 6.631], [-1.69, 3.385, 7.654], [1.684, 6.704, 7.731], [-1.693, 6.832, 7.743], [1.685, 3.373, 7.847], [-1.685, 10.159, 7.852], [-5.076, 6.763, 7.856], [-0.003, 6.76, 8.923], [-0.1, 3.383, 8.94], [-3.279, 3.39, 8.942], [3.317, 6.735, 8.996], [-3.328, 6.8, 9.023], [-3.389, 10.147, 9.087], [-0.415, 1.678, 10.109], [-0.378, 5.093, 10.121], [0.403, 8.449, 10.106], [-2.944, 5.075, 10.132], [-3.395, 11.849, 10.27], [-3.368, 8.457, 10.297], [-4.762, 5.042, 12.074], [-5.412, 8.398, 12.131], [1.444, 5.116, 12.149], [-1.37, 8.437, 12.164], [1.405, 8.081, 13.379], [-0.102, 3.421, 13.735], [-3.55, 7.117, 14.02], [-0.73, 6.174, 14.009], [-2.775, 10.058, 14.054], [-3.164, 13.046, 14.012], [-2.997, 3.954, 14.183], [0.797, 2.72, 16.103], [2.109, 7.357, 16.396], [-2.214, 5.768, 16.551], [-0.978, 10.667, 16.934], [-3.092, 8.642, 16.688], [-3.818, 11.411, 16.427], [-0.425, 7.888, 17.424], [0.493, 5.142, 17.845], [-5.151, 6.687, 16.731], [-1.628, 3.107, 17.864], [-1.1, 2.071, 20.875], [-1.878, 4.949, 20.44], [-4.662, 5.663, 19.52], [0.31, 6.83, 20.305], [-2.613, 7.66, 19.696], [-5.634, 8.457, 19.065], [-0.522, 9.664, 20.076], [-3.416, 10.492, 19.285], [0.99, 3.999, 20.988], [-3.679, 12.755, 21.221], [-0.316, 0.801, 23.904], [-1.183, 3.707, 23.515], [-3.951, 4.54, 22.904], [0.91, 5.695, 23.518], [-2.061, 6.664, 23.508], [-4.647, 7.278, 22.183], [0.158, 8.442, 23.045], [-2.683, 9.429, 22.244], [-5.095, 9.588, 23.939], [-2.994, 11.464, 24.548]]}, "structure_relaxed_in_r2scan": {"lattice_angstrom": [[3.384, 6.769, 0.0], [-6.769, 6.769, 0.0], [-2.895, 2.589, 43.995]], "species": ["As", "Cd", "Cd", "Cd", "Cd", "Cd", "Cd", "Cd", "Cd", "Cd", "Cd", "Cd", "Cd", "Cd", "Cd", "Cd", "Cd", "Cd", "As", "As", "As", "As", "As", "As", "B", "B", "B", "B", "B", "B", "As", "As", "As", "As", "As", "As", "B", "B", "B", "B", "B", "B", "As", "As", "As", "As", "As", "As", "B", "B", "B", "B", "B", "B", "As", "As", "As", "As", "As", "As", "B", "B", "B", "B", "B", "B", "As", "As", "As", "As", "As", "As", "B", "B", "B", "B", "B", "B", "As", "As", "As", "As", "As", "As", "B", "B", "B", "B", "B", "B", "As", "As", "As", "As", "As", "As", "B", "B", "B", "B", "B", "B", "As", "As", "As", "As", "As", "As", "B", "B", "B", "B", "B", "B", "As", "As", "As", "As", "As", "As", "B", "B", "B", "B", "B", "B", "As", "As", "As", "As", "As", "As", "Cd", "Cd", "Cd", "Cd", "Cd", "As", "Cd", "Cd", "Cd", "Cd", "Cd", "Cd", "Cd", "Cd", "Cd", "Cd", "Cd", "Cd", "Cd", "Cd", "Cd", "Cd", "Cd", "Cd", "Cd", "Cd", "Cd", "Cd", "Cd", "Cd", "Cd", "Cd", "Cd", "Cd", "Cd", "Cd", "Cd", "Cd", "Cd", "Cd", "Cd"], "cartesian_positions_angstrom": [[0.562, 4.97, -17.895], [-5.021, 6.543, -17.572], [-4.653, 9.458, -17.86], [-1.728, 10.267, -17.411], [-1.676, 3.428, -17.466], [2.252, 7.318, -18.256], [-1.394, 6.814, -17.206], [-3.855, 11.92, -16.061], [-3.348, 5.018, -15.5], [-0.105, 1.519, -15.579], [-3.446, 8.215, -15.53], [0.172, 8.72, -15.34], [1.652, 3.383, -14.024], [-1.212, 3.743, -13.977], [-1.421, 6.639, -13.993], [1.486, 6.403, -13.922], [-5.301, 6.469, -13.888], [-1.997, 10.28, -13.971], [-1.679, 2.96, -11.366], [1.698, 7.184, -11.329], [-5.07, 9.724, -11.327], [-1.688, 7.199, -11.34], [-5.087, 7.191, -11.312], [-1.701, 9.727, -11.33], [0.001, 6.867, -10.168], [-0.004, 3.282, -10.17], [0.01, 10.06, -10.187], [-0.002, 0.092, -10.151], [-3.379, 6.859, -10.171], [-3.383, 10.053, -10.157], [-0.0, 5.074, -9.075], [-3.38, 5.072, -9.077], [-3.386, 11.842, -9.063], [-0.002, 1.694, -8.857], [0.004, 8.465, -8.87], [-3.383, 8.456, -8.861], [-1.69, 5.075, -7.843], [-1.688, 11.843, -7.842], [1.689, 5.075, -7.84], [1.69, 8.464, -7.701], [-1.688, 8.461, -7.705], [-5.076, 8.458, -7.701], [-1.693, 3.411, -6.576], [-1.691, 10.178, -6.577], [-1.69, 6.742, -6.578], [1.692, 3.409, -6.576], [1.692, 6.743, -6.577], [-5.075, 6.74, -6.577], [-6.768, 6.749, -5.382], [-0.0, 3.404, -5.381], [0.001, 6.749, -5.381], [-3.385, 3.404, -5.381], [-3.383, 6.749, -5.382], [-3.384, 10.172, -5.382], [-0.0, 1.692, -4.197], [0.0, 5.076, -4.175], [0.0, 8.461, -4.196], [-3.384, 5.076, -4.176], [-3.384, 8.461, -4.197], [-3.384, 11.845, -4.176], [-5.077, 5.077, -2.992], [-5.077, 8.461, -2.992], [1.692, 5.077, -2.992], [-1.692, 1.692, -2.992], [-1.692, 5.077, -2.992], [-1.692, 8.461, -2.992], [-5.077, 6.769, -1.795], [-5.077, 10.154, -1.795], [1.692, 6.769, -1.795], [-1.692, 3.384, -1.795], [-1.692, 6.769, -1.795], [-1.692, 10.154, -1.795], [-3.384, 3.384, -0.598], [-3.384, 6.769, -0.598], [-3.384, 10.154, -0.598], [-6.769, 6.769, -0.598], [0.0, 3.384, -0.598], [0.0, 6.769, -0.598], [-3.384, 5.077, 0.598], [-3.384, 8.461, 0.598], [-3.384, 11.846, 0.598], [0.0, 1.692, 0.598], [0.0, 5.077, 0.598], [0.0, 8.461, 0.598], [-1.692, 1.692, 1.795], [-1.692, 5.077, 1.795], [-1.692, 8.461, 1.795], [-5.077, 5.077, 1.795], [-5.077, 8.461, 1.795], [1.692, 5.077, 1.795], [-1.692, 3.384, 2.992], [-1.692, 6.769, 2.992], [-1.692, 10.154, 2.992], [-5.077, 6.769, 2.992], [-5.077, 10.154, 2.992], [1.692, 6.769, 2.992], [-6.763, 6.755, 4.192], [-0.001, 3.373, 4.184], [0.0, 6.769, 4.175], [-3.384, 3.394, 4.184], [-3.39, 6.781, 4.192], [-3.384, 10.153, 4.188], [0.012, 1.674, 5.385], [0.002, 5.072, 5.361], [-0.004, 8.466, 5.362], [-3.398, 5.093, 5.386], [-3.393, 8.477, 5.399], [-3.377, 11.829, 5.4], [1.689, 8.424, 6.538], [-1.69, 5.114, 6.539], [1.683, 5.026, 6.564], [-1.686, 8.508, 6.568], [-5.079, 8.454, 6.623], [-5.074, 5.081, 6.624], [-1.689, 3.385, 7.652], [1.679, 6.697, 7.727], [-1.686, 6.839, 7.735], [1.674, 3.372, 7.836], [-1.675, 10.163, 7.837], [-5.077, 6.767, 7.842], [-0.002, 6.76, 8.926], [-0.101, 3.386, 8.938], [-3.28, 3.392, 8.936], [3.319, 6.743, 8.98], [-3.326, 6.798, 9.0], [-3.387, 10.146, 9.058], [-0.414, 1.68, 10.093], [-0.394, 5.095, 10.108], [0.412, 8.45, 10.084], [-2.943, 5.079, 10.102], [-3.387, 11.85, 10.241], [-3.376, 8.457, 10.265], [-4.753, 5.038, 12.023], [-5.391, 8.398, 12.088], [1.447, 5.028, 12.091], [-1.38, 8.46, 12.103], [1.394, 8.069, 13.355], [-0.119, 3.383, 13.712], [-3.539, 7.124, 13.979], [-0.771, 6.164, 13.95], [-2.702, 10.05, 14.071], [-3.134, 13.034, 13.994], [-3.009, 4.001, 14.18], [0.728, 2.733, 16.126], [2.042, 7.371, 16.363], [-2.201, 5.729, 16.593], [-1.006, 10.645, 16.946], [-3.131, 8.625, 16.656], [-3.877, 11.413, 16.387], [-0.463, 7.862, 17.481], [0.464, 5.127, 17.87], [-5.202, 6.68, 16.733], [-1.66, 3.074, 17.898], [-1.076, 2.048, 20.898], [-1.861, 4.96, 20.527], [-4.666, 5.69, 19.506], [0.343, 6.795, 20.308], [-2.618, 7.686, 19.684], [-5.626, 8.507, 19.071], [-0.506, 9.677, 20.107], [-3.438, 10.525, 19.246], [1.016, 3.982, 21.041], [-3.655, 12.738, 21.304], [-0.262, 0.802, 23.978], [-1.16, 3.669, 23.587], [-3.911, 4.572, 22.95], [0.926, 5.718, 23.609], [-2.031, 6.698, 23.527], [-4.611, 7.297, 22.141], [0.166, 8.471, 23.005], [-2.645, 9.497, 22.205], [-5.034, 9.585, 23.931], [-2.968, 11.473, 24.558]]}}], "notes_on_the_results": {"notes": ["in cell 1 the two interfaces together are rich in the semiconductor's anions, as the search could choose among a face's endings and add atoms; a real contact with fewer to draw on could have another barrier", "at hole barriers under 0.23 eV the Fermi level is inside r²SCAN's own valence band, whose holes may hold the barrier up", "in its cell the two crystals have mixed, so the interface isn't abrupt: the barrier there is that of the mixed layer found, and not of the contact's own crystal and face, and the interface energy includes the heat of that reaction, as far as this thin cell and short search let it go", "the search could add or remove atoms at the chemical potentials given, as if from a reservoir, and the interface energy includes what that gained; had the two crystals been their only source, with pure elements left over, the same cells would give 0.34 J/m², or less if those elements reacted in turn", "in cell 1 the thin contact has sheared, changed its structure or lost its order, as most atoms in its middle have left its crystal's sites, and the interface energy includes what that gained"]}, "run_times": ["structure search with the learned potential PET-MAD (173 atoms): 816 s on 16 vCPUs (AMD EPYC).", "r²SCAN relaxation in our DFT code (173 atoms): 653 s on 16 vCPUs (Intel Xeon).", "r²SCAN single point in our DFT code (173 atoms): 337 s on 60 vCPUs (AMD EPYC)."]}